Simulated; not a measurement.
{"formula": "PtCu14Zn", "space_group": "Amm2", "property": "orbital make-up of the electronic states", "method": {"name": "r²SCAN, with Löwdin's projections of the states", "program": "our DFT code", "known_error": "In our tests on 61 crystals, our DFT code and VASP agreed within 0.05 eV on a centre and 1 point on a share nine times in ten, but another choice of orbitals often changes a share by 10 to 60% of itself, and typically moves a centre by 0.1 eV, or by 0.3 for an early metal's d and 0.7 for a metal's p."}, "notes": ["Our DFT code projects the states on free atoms' orbitals, made orthogonal by Löwdin's method, and our own script averages over energy, so counts and shares are approximate.", "A shell's centre is the mean energy of the middle 80% of its filled states, over all its element's atoms, and its marks are the means around their 10% and 90% points. Its count includes its share of the bonds, so a formally empty shell has one too.", "In our tests against measurement (in arXiv:1505.05245 and arXiv:2007.11150), r²SCAN put the d states of Zn and Cd 1.6 to 3.2 eV too high.", "Energies are from the Fermi level, and states are counted down to −12 eV, or −17 for Zn 3d. A shell may have gaps between its marks, so its centre is a mean and needn't be a level. Weight in a distant band can pull a mark far out, and the centre too.", "Densities of states are of both spins, and are converged to about 5%, except beside narrow peaks and in dips. Those at the Fermi level are averaged over about 0.1 eV, so beside a steep edge they take in its tail.", "These states are calculated without spin–orbit coupling, which would split Pt 5d."], "caution": "Some of these results are doubtful; see the notes after them.", "structure": {"cell": {"a": 8.392, "b": 5.087, "c": 8.89}, "sites": [["Pt", "2a", 0, 0, 0], ["Cu", "2b", 0.5, 0, 0.1708], ["Cu", "2b", 0.5, 0, 0.6692], ["Cu", "4c", 0.252, 0, 0.3341], ["Cu", "4c", 0.2558, 0, 0.833], ["Cu", "4d", 0, 0.2497, 0.2501], ["Cu", "4e", 0.5, 0.2485, 0.4191], ["Cu", "8f", 0.2568, 0.2488, 0.5858], ["Zn", "2a", 0, 0, 0.5005]], "relaxed_in": "r²SCAN", "starting_structure": "a calculated one from the Alexandria database"}, "values": {"filled_shells": {"Pt 5d": {"electrons_per_atom": 9.3, "centre_eV": -3.68, "lower_mark_eV": -5.9, "upper_mark_eV": -1.3}, "Cu 3d": {"electrons_per_atom": 9.8, "centre_eV": -2.93, "lower_mark_eV": -4.5, "upper_mark_eV": -1.7}, "Zn 3d": {"electrons_per_atom": 10.0, "centre_eV": -7.66, "lower_mark_eV": -7.8, "upper_mark_eV": -6.7}}, "states_at_the_fermi_level_per_eV_per_atom": 0.26, "mean_states_per_eV_per_atom_in_ranges_from_the_fermi_level": {"−1.5 to 0 eV": 0.48, "−0.3 to 0 eV": 0.31, "0 to 0.3 eV": 0.24, "0 to 1.5 eV": 0.25}, "shares_at_the_fermi_level_percent": {"Cu 3d": 31, "Pt 5d": 5, "the rest": 64}, "states_at_the_fermi_level_per_eV_per_atom_of_its_element": {"Pt 5d": 0.2, "Cu 3d": 0.09, "Zn 3d": 0.008}}, "ground_state": {"method": "r²SCAN", "program": "our DFT code", "energy_above_hull_meV_per_atom": 22, "magnetic_order": "none"}, "notes_on_the_results": {"notes": ["Within 1.5 eV of the Fermi level the density of states, per eV and atom and averaged over about 0.1 eV, is highest (1.33) at the lower end of that range. Within 1.5 eV of the Fermi level it is lowest (0.23) at +1.20 eV.", "The rest of the states lies in shells that aren't named, such as most elements' outer s, or in no orbital, as between the atoms. At the Fermi level it is so large that the named shells are a poor description. Most metals' empty p shells aren't projected on, so their neighbours' counts and shares take in part of that weight."]}, "run_times": {"this_property": ["Our DFT code, r²SCAN single point with density of states (16 atoms, 320 k-points, 1,800-point k-mesh for the density of states): 4.0 min on 16 vCPUs (Intel Xeon)."]}}